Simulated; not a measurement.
{"formula": "KFe2VCl8", "space_group": "P-1", "property": "effective masses", "method": {"name": "r²SCAN+U+rVV10 without spin–orbit coupling or phonons, as the bare bands' conductivity masses, averaged over each edge's carriers at 300 K", "program": "The DFT code and BoltzTraP2 26.3.1"}, "notes": ["A carrier's mass is the harmonic mean over directions.", "The distance to the next band is the least at one k-point, among the states within 0.1 eV of the edge.", "The moments are held in their order, which a real crystal may have lost at 300 K. Another order, even of nearly the same energy, can halve or double a heavy mass.", "Values are capped at 50 mₑ. A heavier mass is only rough, and the interpolation's noise can make it far too light.", "These masses can depend strongly on the U, and with the same U two codes differed by a quarter in one of our tests. Real carriers in such a crystal may hop as small polarons, which are left out.", "The remaining notes are on the crystal's structure and ground state.", "The crystal's structure is within 0.1 Å of space group C2/m.", "In our tests on five chlorides and bromides, the gap in r²SCAN with a U was up to 1.5 eV too narrow.", "r²SCAN+U+rVV10 can choose the wrong magnetic order, or give one to a crystal that really has none.", "With a U, an order of the d orbitals can distort a crystal far more than it really does."], "caution": "Some of these results are doubtful; see the notes after them.", "values": {"electron_mass_mₑ": 26, "electron_masses_by_direction_mₑ": {"at 13° from a": 12, "at 13° from the normal to the ac plane": 36, "normal to the ab plane": "over 50"}, "electron_density_of_states_mass_mₑ": 10, "effective_density_of_conduction_states_at_300_K_per_cm3": 8.2e+20, "distance_to_the_next_conduction_band_of_its_spin_eV": 1.24, "hole_mass_mₑ": 30, "hole_masses_by_direction_mₑ": {"at 15° from the normal to the ac plane": 17, "at 15° from a": 23, "normal to the ab plane": "over 50"}, "hole_density_of_states_mass_mₑ": 12, "effective_density_of_valence_states_at_300_K_per_cm3": 9.8e+20, "distance_to_the_next_valence_band_of_its_spin_eV": 0.1}, "structure": {"cell": {"a": 6.028, "b": 6.079, "c": 8.804, "alpha": 85.43, "beta": 85.04, "gamma": 69.63}, "sites": [["K", "1a", 0, 0, 0], ["Fe", "2i", 0.3665, 0.369, 0.2841], ["V", "1b", 0, 0, 0.5], ["Cl", "2i", 0.2143, 0.7296, 0.6967], ["Cl", "2i", 0.2378, 0.2347, 0.5184], ["Cl", "2i", 0.2655, 0.7851, 0.3034], ["Cl", "2i", 0.3164, 0.3106, 0.0454]], "relaxed_in": "r²SCAN+U+rVV10 (U = 2.5 eV on Fe and 1 eV on V)", "starting_structure": "a calculated one from the Alexandria database"}, "ground_state": {"method": "r²SCAN+U+rVV10", "program": "dft", "energy_above_hull_meV_per_atom": 82, "magnetic_order": "antiferromagnetic", "kind_of_order_is_decided_in_this_method": false}, "notes_on_the_results": {"notes": ["Electrons: 11.7 mₑ at 13° from a, 36.0 at 13° from the normal to the ac plane and over 100000 normal to the ab plane, with a harmonic mean of 26.4. Their density-of-states mass, with all bands and valleys, is 10.2 mₑ. At the edge's own wavevector, the next band of its spin lies 1.26 eV higher. Among the states within 0.1 eV of the edge, that vertical distance falls to about 1.24 eV.", "Holes: 17.0 mₑ at 15° from the normal to the ac plane, 23.4 at 15° from a and over 100000 normal to the ab plane, with a harmonic mean of 29.5. Their density-of-states mass, with all bands and valleys, is 11.5 mₑ. At the edge's own wavevector, the next band of its spin lies 0.16 eV lower. Among the states within 0.1 eV of the edge, that vertical distance falls to about 0.10 eV.", "The gap of these bands, 1.04 eV, is well under HSE06's, 1.92, but HSE06 can overstate the gaps of such compounds, so either may be the nearer.", "The magnetic cell is twice as large as the crystal's primitive cell. That folds the bands, so the next band can be the same one, brought from another wavevector.", "The remaining notes are on the crystal's structure and ground state.", "The crystal's relaxation began in space group C2/m with 12 atoms in the primitive cell, and didn't keep that symmetry.", "The magnetic order is undecided, since the lowest states are too close to rank with confidence."], "on_the_method": {"known_error": "We have no test on magnets or on bands as narrow as its electrons' and holes', whose masses depend strongly on the functional and the U, and whose real carriers often hop as small polarons."}}, "run_times": {"this_property": ["r²SCAN+U+rVV10 single point with band energies, 5 runs (24 atoms, 72 k-points, spin-polarised): from 16 s (bands at 1 k-point) to 1.9 min (bands at 320 k-points) on 16 vCPUs (AMD EPYC), summing to 4.8 min.", "BoltzTraP2, band interpolation and Boltzmann transport (24 atoms, 6 bands, 71 irreducible k-points): 4 s on 4 vCPUs (AMD EPYC).", "Together these used 78 vCPU-minutes."]}}